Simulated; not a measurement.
{"formula": "FrAgGeO3", "space_group": "C2/m", "property": "electric field gradients and quadrupole couplings", "method": {"name": "r²SCAN", "program": "dft", "known_error": "In our tests on 74 crystals, 83 quadrupole couplings of various elements lay typically 10% from the measured ones, and within 25% four times in five, though small ones can be far off."}, "notes": ["The gradients are for atoms at rest. Vzz is the tensor's principal value of largest size. A coupling is the size of eQVzz/h, for the isotope's tabulated quadrupole moment Q (Stone, IAEA, INDC(NDS)-0833, 2021). A site's number counts its element's sites in the structure's order.", "We haven't compared a gradient at Fr with measurement, so the known error doesn't cover it.", "The values leave out spin–orbit coupling.", "The remaining notes are on the crystal's structure and ground state.", "Nearly all the compounds of Fr from which the hull is built are copies of like elements' compounds, so a missing competing phase is likelier than usual.", "r²SCAN puts Cu's and Ag's filled d levels too high, so such a compound's gap is typically 0.8 to 1.5 eV too narrow, and can close."], "caution": "Some of these results are doubtful; see the notes after them.", "values": {"sites": {"Fr": {"Vzz_1e21_V_per_m2": -12.2, "asymmetry": 0.57}, "Ag": {"Vzz_1e21_V_per_m2": -22.2, "asymmetry": 0.12}, "Ge": {"Vzz_1e21_V_per_m2": 12.1, "asymmetry": 0.58, "isotope": "73Ge", "quadrupole_coupling_size_MHz": 57.2, "highest_NQR_line_MHz": 9.27}, "O1": {"Vzz_1e21_V_per_m2": -8.69, "asymmetry": 0.9, "Vzz_axis": "along b", "isotope": "17O", "quadrupole_coupling_size_MHz": 5.38, "highest_NQR_line_MHz": 1.45}, "O2": {"Vzz_1e21_V_per_m2": -8.66, "asymmetry": 0.94, "Vzz_axis": "at 90° to its shortest bond (to Ge)", "isotope": "17O", "quadrupole_coupling_size_MHz": 5.36, "highest_NQR_line_MHz": 1.43}}}, "structure": {"cell": {"a": 13.278, "b": 6.29, "c": 7.641, "beta": 120.66}, "sites": [["Fr", "4i", 0.1912, 0, 0.7064], ["Ag", "4g", 0, 0.2448, 0], ["Ge", "4i", 0.4545, 0, 0.6165], ["O", "4i", 0.3975, 0, 0.3429], ["O", "8j", 0.0808, 0.2636, 0.3121]], "relaxed_in": "r²SCAN", "starting_structure": "a guess, made by putting other elements into another crystal's structure, with its cell estimated from like compounds, by learned potentials and a fit to DFT's volumes"}, "ground_state": {"method": "r²SCAN", "program": "dft", "energy_above_hull_meV_per_atom": 29, "magnetic_order": "none"}, "notes_on_the_results": {"notes": ["By Löwdin's projections, O1's p orbital along the axis of Vzz holds 1.84 electrons, and the two across it 1.62 each on average; O2's p orbital along the axis of Vzz holds 1.84 electrons, and the two across it 1.63 each on average. These counts move charge from anions to cations, so they compare only between sites with like neighbours, and to about 0.03 electron. In our tests such counts followed large changes of a gradient, but not always those of about 10%.", "Where the asymmetry is near 1, Vzz's sign and axis say little."]}, "run_times": {"this_property": ["r²SCAN single point with electric field gradients (12 atoms, 144 k-points): 52 s on 4 vCPUs (Intel Xeon).", "r²SCAN single point (12 atoms, 144 k-points): 95 s on 4 vCPUs (Intel Xeon).", "Together these used 9.8 vCPU-minutes."]}}